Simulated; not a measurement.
{"series": "S (off-centre in a vacancy of Al) paired with another guest in Al", "what_changes": "the other guest", "about": "These values are gathered from the members' own records, and the series may have further members that aren't given here. A pair of members is compared in the methods that have both. The methods disagree on it if two put it in opposite orders, each by more than any stated margin, and it's otherwise too close to tell if one is within that margin. Signs are counted likewise. A percentage is null where the mean size is within the margin. Agreement between methods doesn't show that they're right.", "quantities": [{"quantity": "the greatest binding energy among the forms calculated, positive where the two attract, in eV", "methods_and_checks": ["Plane-wave PAW DFT in VASP 6.6.1, at 0 K and with no zero-point energy, in one periodic supercell of the ideal crystal. The learned potential PET-MAD proposed starts, and r²SCAN relaxed them. PBEsol and RPBE are single points on those structures, scaled to each one's own volume, and might themselves prefer others. r²SCAN is corrected to a denser k-mesh, on which the other two ran self-consistently. All three share r²SCAN's correction for elastic images. Against five measured pairs of substitutional metals in Cu and Ag, r²SCAN's mean error is 0.03 eV (29%), and it missed our mark on their differences, so close members may be out of order. It binds six measured pairs with interstitial guests in Nb and Ta 8 to 80% too weakly, which met our mark for two interstitials, and missed it for an interstitial with a substitutional guest. Compounds haven't been checked. In three tests in Al and Cu, a larger cell moved r²SCAN's values by 0.001 to 0.08 eV (2 to 60%)."], "members": [{"member": "Cu (in place of Al)", "note": "r²SCAN's are 2.34 Å apart. Its own record lists doubts.", "r²SCAN": 0.121, "PBEsol": 0.088, "RPBE": 0.052}, {"member": "H (between the sites)", "note": "r²SCAN's are 2.52 Å apart. Its own record lists doubts.", "r²SCAN": 0.415, "PBEsol": 0.303, "RPBE": 0.334}, {"member": "N (between the sites)", "note": "r²SCAN's are 3.15 Å apart. Its own record lists doubts.", "r²SCAN": 0.475, "PBEsol": 0.359, "RPBE": 0.374}, {"member": "O (between the sites)", "note": "r²SCAN's are 3.01 Å apart. Its own record lists doubts.", "r²SCAN": 0.352, "PBEsol": 0.255, "RPBE": 0.262}, {"member": "Ti (in place of Al)", "note": "r²SCAN's are 2.47 Å apart. Its own record lists doubts.", "r²SCAN": 0.241, "PBEsol": 0.228, "RPBE": 0.189}], "agreement": {"margin": 0.02, "all methods": {"on_each_member's_sign": {"agree": 5, "disagree": 0}, "on_each_pair's_order": {"agree": 10, "disagree": 0}}, "PBEsol against r²SCAN": {"on_each_member's_sign": {"agree": 5, "disagree": 0}, "on_each_pair's_order": {"agree": 10, "disagree": 0}, "mean_difference": -0.0742, "mean_absolute_difference_as_percent_of_the_mean_size": 23.1, "mean_absolute_difference_in_changes_between_members_as_percent_of_their_mean_size": 32.3}, "RPBE against r²SCAN": {"on_each_member's_sign": {"agree": 5, "disagree": 0}, "on_each_pair's_order": {"agree": 10, "disagree": 0}, "mean_difference": -0.0786, "mean_absolute_difference_as_percent_of_the_mean_size": 24.5, "mean_absolute_difference_in_changes_between_members_as_percent_of_their_mean_size": 13.5}}}, {"quantity": "the binding energy of the closest form calculated (r²SCAN's lowest of any within 0.15 Å of the least distance), positive where the two attract, in eV", "methods_and_checks": ["Plane-wave PAW DFT in VASP 6.6.1, at 0 K and with no zero-point energy, in one periodic supercell of the ideal crystal. The learned potential PET-MAD proposed starts, and r²SCAN relaxed them. PBEsol and RPBE are single points on those structures, scaled to each one's own volume, and might themselves prefer others. r²SCAN is corrected to a denser k-mesh, on which the other two ran self-consistently. All three share r²SCAN's correction for elastic images. Against five measured pairs of substitutional metals in Cu and Ag, r²SCAN's mean error is 0.03 eV (29%), and it missed our mark on their differences, so close members may be out of order. It binds six measured pairs with interstitial guests in Nb and Ta 8 to 80% too weakly, which met our mark for two interstitials, and missed it for an interstitial with a substitutional guest. Compounds haven't been checked. In three tests in Al and Cu, a larger cell moved r²SCAN's values by 0.001 to 0.08 eV (2 to 60%)."], "members": [{"member": "Cu (in place of Al)", "note": "r²SCAN's are 2.34 Å apart. Its own record lists doubts.", "r²SCAN": 0.121, "PBEsol": 0.088, "RPBE": 0.052}, {"member": "H (between the sites)", "note": "r²SCAN's are 2.52 Å apart. Its own record lists doubts.", "r²SCAN": 0.415, "PBEsol": 0.303, "RPBE": 0.334}, {"member": "N (between the sites)", "note": "r²SCAN's are 3.15 Å apart. Its own record lists doubts.", "r²SCAN": 0.475, "PBEsol": 0.359, "RPBE": 0.374}, {"member": "O (between the sites)", "note": "r²SCAN's are 2.79 Å apart. Its own record lists doubts.", "r²SCAN": 0.139, "PBEsol": 0.034, "RPBE": 0.126}, {"member": "Ti (in place of Al)", "note": "r²SCAN's are 2.47 Å apart. Its own record lists doubts.", "r²SCAN": 0.241, "PBEsol": 0.228, "RPBE": 0.176}], "agreement": {"margin": 0.02, "all methods": {"on_each_member's_sign": {"agree": 5, "disagree": 0}, "on_each_pair's_order": {"agree": 9, "disagree": 1}}, "PBEsol against r²SCAN": {"on_each_member's_sign": {"agree": 5, "disagree": 0}, "on_each_pair's_order": {"agree": 9, "disagree": 0, "too_close_to_tell": 1}, "mean_difference": -0.0758, "mean_absolute_difference_as_percent_of_the_mean_size": 27.2, "mean_absolute_difference_in_changes_between_members_as_percent_of_their_mean_size": 29.0}, "RPBE against r²SCAN": {"on_each_member's_sign": {"agree": 5, "disagree": 0}, "on_each_pair's_order": {"agree": 9, "disagree": 0, "too_close_to_tell": 1}, "mean_difference": -0.0658, "mean_absolute_difference_as_percent_of_the_mean_size": 23.7, "mean_absolute_difference_in_changes_between_members_as_percent_of_their_mean_size": 19.5}}}]}